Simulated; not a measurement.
{"material": "amorphous SiO₂/largely crystalline HfO₂ with an oxide layer of 50% Ba and 50% Ta", "family": "dipole layers between amorphous silica and largely crystalline hafnia", "design": {"dopant": "Ta", "codopant": "Ba", "share": 50}, "added_cations_1e14_per_cm2": {"Ba": 3.63, "Ta": 3.63}, "method": "Learned potentials made this structure. NEP89 quenched the two films, and PET-MAD relaxed them, and then, with every mass set to 25 u, melted the middle of the stack at 5000 K, held it at 3200 K for 4.5 ps, cooled it to 1400 K in 9 ps and then to 100 K, and relaxed it. r²SCAN at 500 eV (PAW, Γ point, dipole correction) then relaxed it for up to 12 steps, towards 0.12 eV/Å. Atoms tagged 0 stayed where the potentials put them, and those tagged 2 moved as one body. The undoped stacks' and crystalline oxides' values were calculated beforehand in the DFT code, with the same PAW files. A threshold shift is the vacuum step of a blank, which is the same stack with a layer of HfO₂, less this stack's.", "check_against_measurements": "This method missed its check: for six elements, differences between mean shifts were 0.32 V off, where 0.25 was allowed and predicting no change gives 0.44. That supports a large change's direction, and not its size. The other quantities are unchecked. No measured shift was compared for Ba.", "limits": "There is no silicon channel, gate metal or fixed charge, and the layer was put at the interface by hand. The potentials have no explicit long-range electrostatics. PET-MAD's energies favour large dipoles more than r²SCAN's do, so it probably exaggerates differences between layers. The slab's free faces can set its gap. The melt's height is fixed by an assumed volume for each oxide, which the added thickness mostly repeats.", "note": "This is one small glass. Its step scatters from glass to glass by 0.6 to 1.2 V, depending on the layer, so only the mean of many is a prediction. A state's shares are as the DFT code divides it among the atoms, and another division would give other shares.", "zero_of_the_shifts": "The blank only adds HfO₂ to HfO₂, which should shift nothing, yet its vacuum step lies 0.26 ± 0.05 V from that of the stack with no layer, for an unknown cause. So the zero of these shifts is unsure by about that much, and those from the blank were mostly more negative than the measured ones.", "threshold_shift_of_all_cells_V": {"mean": -0.731, "standard_error": 0.082, "cells": 128, "mean_from_the_stack_with_no_layer": -0.466}, "r2SCAN": {"vacuum_step_hafnia_less_silica_eV": -0.558, "slab_gap_eV": 4.164, "highest_filled_state_shares": {"O": 0.95, "Si": 0.0, "Hf": 0.04, "Ba": 0.0, "Ta": 0.0}, "lowest_empty_state_shares": {"O": 0.35, "Si": 0.0, "Hf": 0.1, "Ba": 0.0, "Ta": 0.54}, "threshold_shift_V": -0.441, "largest_force_left_eV_per_angstrom": 0.911, "dopants": {"Ba": {"effective_coordination_number": 5.46, "oxygen_bond_angstrom": 2.721, "share_of_its_oxygens_on_Si": 0.48, "share_of_its_oxygens_on_Hf": 0.43}, "Ta": {"effective_coordination_number": 5.17, "oxygen_bond_angstrom": 1.962, "share_of_its_oxygens_on_Si": 0.29, "share_of_its_oxygens_on_Hf": 0.57}}, "Si_O_Si_bridges": 42, "oxygens_on_one_Si": 12, "O_O_bonds": 0}, "structure_from_the_learned_potentials": {"cell_angstrom": [10.5, 10.5, 30.0], "elements": "O O Si Si Si Si O Si O O O Si O O O O O O O O Si Si Si Si O O O O O O O Si O O O O O O Si O Si O O O Si Si Si Si O O Si Si Si O O O Si O O O O O O Si Si Si O O O O O O Hf O O O Hf O Hf O O Hf Hf O Hf O O O O Hf O Hf Hf O O O O O O O O O O O O O O O O Hf O O Hf Hf O Hf O O O O Hf Hf Hf O Hf Hf Hf Hf O O O O O O Hf O O O O Hf Hf O O Hf O O Ba O O Ta Ba Ba O Ta O O Ta Ba O O O Ta O O O O", "tags": "0100001111100111010100100100001000100110110110111110111110110001001100001121112222212221222111221122212121111112122221121212122112112221121121211111111111111111111111", "positions_angstrom": [[1.488, 1.186, 7.089], [3.314, 1.292, 10.113], [5.208, 3.607, 6.433], [2.001, 6.512, 8.654], [0.108, 1.765, 7.783], [2.524, 10.424, 6.863], [7.034, 9.161, 11.008], [7.416, 3.631, 17.354], [1.984, 2.771, 11.644], [5.034, 9.382, 12.846], [5.454, 0.88, 14.751], [10.142, 4.735, 8.083], [2.964, 9.984, 8.382], [8.352, 6.987, 10.153], [4.654, 9.51, 10.266], [8.926, 4.194, 17.154], [0.076, 7.246, 5.289], [6.843, 4.44, 10.197], [6.92, 10.474, 6.301], [5.549, 7.147, 11.412], [5.449, 0.636, 6.635], [6.545, 5.991, 6.574], [1.328, 3.793, 12.748], [3.738, 6.014, 6.298], [5.057, 3.62, 8.049], [7.647, 2.967, 13.439], [7.717, 6.801, 5.819], [5.443, 2.107, 5.956], [2.614, 6.814, 5.465], [1.752, 9.341, 5.931], [2.046, 7.079, 10.151], [5.653, 4.68, 9.112], [9.348, 0.839, 7.274], [1.266, 7.563, 7.658], [8.762, 4.641, 11.791], [9.539, 5.99, 7.263], [3.376, 6.123, 7.883], [3.285, 6.349, 12.286], [0.277, 7.374, 13.971], [9.103, 8.836, 6.404], [5.511, 8.787, 11.472], [0.643, 1.842, 9.352], [10.342, 3.314, 7.303], [2.274, 5.734, 20.972], [8.909, 3.101, 12.489], [9.23, 7.217, 6.218], [1.721, 1.569, 10.572], [4.688, 5.78, 11.645], [4.448, 5.119, 10.135], [9.15, 4.508, 9.296], [9.866, 0.209, 11.717], [4.172, 0.146, 9.26], [1.814, 6.543, 11.663], [2.368, 7.064, 16.47], [9.111, 1.705, 11.575], [10.372, 3.232, 13.279], [8.255, 5.296, 10.373], [7.96, 9.428, 8.498], [0.978, 0.422, 11.456], [9.569, 10.149, 13.206], [6.523, 4.466, 6.007], [3.907, 4.44, 5.87], [3.986, 0.092, 6.116], [8.209, 8.712, 10.008], [1.427, 7.761, 6.041], [8.323, 10.082, 7.072], [2.253, 3.914, 14.078], [1.077, 5.116, 11.838], [5.176, 6.732, 6.108], [1.083, 5.178, 8.694], [6.45, 5.825, 8.225], [5.37, 0.556, 8.255], [7.536, 1.834, 20.579], [3.992, 8.607, 19.027], [7.546, 4.315, 22.888], [0.687, 8.437, 18.943], [4.032, 7.151, 20.563], [9.354, 8.245, 20.711], [7.547, 8.096, 24.267], [0.552, 6.849, 22.686], [4.047, 4.321, 22.898], [5.797, 5.432, 23.172], [4.045, 8.099, 24.273], [2.252, 9.86, 17.341], [5.797, 0.188, 23.18], [0.547, 4.32, 22.898], [9.296, 1.55, 24.66], [5.78, 8.252, 20.76], [2.296, 1.555, 24.668], [4.046, 2.851, 24.291], [5.797, 1.552, 24.658], [0.589, 7.061, 20.576], [7.546, 7.157, 20.574], [6.199, 4.668, 17.267], [2.297, 9.247, 24.704], [2.296, 4.0, 24.711], [2.304, 4.327, 16.993], [2.274, 0.474, 21.018], [9.293, 3.995, 24.709], [0.549, 9.574, 22.888], [4.039, 1.602, 22.705], [5.839, 0.476, 20.973], [2.295, 6.805, 24.651], [0.891, 6.042, 14.623], [7.545, 1.597, 22.702], [4.007, 5.81, 19.06], [7.656, 0.522, 19.039], [7.609, 5.694, 19.257], [9.412, 5.72, 21.053], [9.364, 4.518, 19.343], [5.827, 10.128, 17.218], [4.035, 6.85, 22.687], [9.262, 9.685, 19.282], [0.548, 8.097, 24.272], [5.799, 9.243, 24.699], [2.297, 0.193, 23.185], [7.547, 9.57, 22.881], [2.292, 8.349, 20.784], [0.526, 5.743, 19.015], [4.045, 9.574, 22.888], [5.83, 9.732, 19.283], [0.546, 2.85, 24.292], [4.053, 1.967, 20.591], [9.298, 6.8, 24.64], [0.526, 1.865, 20.541], [9.297, 5.431, 23.172], [2.296, 5.437, 23.176], [5.676, 4.576, 19.339], [5.821, 3.031, 20.802], [5.8, 3.997, 24.71], [7.464, 3.2, 18.942], [3.954, 0.538, 19.168], [5.795, 6.803, 24.638], [0.548, 1.602, 22.705], [7.546, 2.848, 24.288], [5.727, 5.761, 21.036], [9.275, 3.0, 20.732], [9.295, 9.24, 24.698], [2.253, 3.016, 20.731], [1.04, 8.424, 16.95], [9.298, 0.187, 23.181], [9.584, 9.12, 16.893], [7.545, 6.844, 22.684], [2.31, 4.442, 19.182], [7.053, 2.373, 16.454], [7.532, 8.537, 19.012], [4.31, 8.776, 15.166], [0.528, 3.199, 18.887], [9.288, 0.441, 21.009], [2.419, 9.806, 19.388], [0.248, 2.575, 16.269], [6.896, 5.366, 14.493], [4.058, 3.306, 19.024], [2.6, 5.407, 15.489], [7.256, 9.228, 15.089], [5.342, 4.717, 12.622], [6.776, 0.569, 15.929], [5.355, 2.084, 12.535], [0.922, 7.612, 12.492], [9.47, 9.566, 10.602], [4.298, 5.915, 15.091], [9.11, 9.425, 14.967], [9.165, 7.483, 14.146], [0.688, 8.71, 14.888], [0.581, 0.425, 19.106], [8.798, 0.724, 15.539]]}, "structure_after_r2SCAN": {"cell_angstrom": [10.5, 10.5, 30.0], "elements": "O O Si Si Si Si O Si O O O Si O O O O O O O O Si Si Si Si O O O O O O O Si O O O O O O Si O Si O O O Si Si Si Si O O Si Si Si O O O Si O O O O O O Si Si Si O O O O O O Hf O O O Hf O Hf O O Hf Hf O Hf O O O O Hf O Hf Hf O O O O O O O O O O O O O O O O Hf O O Hf Hf O Hf O O O O Hf Hf Hf O Hf Hf Hf Hf O O O O O O Hf O O O O Hf Hf O O Hf O O Ba O O Ta Ba Ba O Ta O O Ta Ba O O O Ta O O O O", "tags": "0100001111100111010100100100001000100110110110111110111110110001001100001121112222212221222111221122212121111112122221121212122112112221121121211111111111111111111111", "positions_angstrom": [[1.488, 1.186, 7.089], [3.375, 1.395, 10.005], [5.208, 3.607, 6.433], [2.001, 6.512, 8.654], [0.108, 1.765, 7.783], [2.524, 10.424, 6.863], [7.098, 9.173, 10.998], [8.067, 4.453, 16.915], [2.043, 2.885, 11.534], [5.195, 9.332, 12.916], [5.6, 1.478, 14.45], [10.142, 4.735, 8.083], [2.964, 9.984, 8.382], [8.37, 6.966, 10.172], [4.676, 9.626, 10.353], [9.606, 4.944, 16.783], [0.076, 7.246, 5.289], [6.856, 4.393, 10.16], [6.92, 10.474, 6.301], [5.51, 7.223, 11.262], [5.449, 0.636, 6.635], [6.545, 5.991, 6.574], [1.4, 3.931, 12.638], [3.738, 6.014, 6.298], [5.057, 3.62, 8.049], [7.773, 2.66, 13.322], [7.717, 6.801, 5.819], [5.443, 2.107, 5.956], [2.614, 6.814, 5.465], [1.752, 9.341, 5.931], [2.099, 7.14, 10.113], [5.653, 4.68, 9.112], [9.348, 0.839, 7.274], [1.266, 7.563, 7.658], [8.71, 4.596, 11.808], [9.539, 5.99, 7.263], [3.376, 6.123, 7.883], [3.278, 6.396, 12.266], [0.429, 7.695, 13.938], [9.103, 8.836, 6.404], [5.575, 8.839, 11.491], [0.676, 1.924, 9.312], [10.342, 3.314, 7.303], [2.892, 6.68, 20.484], [9.033, 3.017, 12.41], [9.23, 7.217, 6.218], [1.801, 1.667, 10.479], [4.687, 5.869, 11.595], [4.444, 5.126, 10.119], [9.167, 4.497, 9.306], [10.049, 0.252, 11.543], [4.172, 0.146, 9.26], [1.806, 6.673, 11.636], [2.865, 7.548, 16.071], [9.329, 1.752, 11.365], [10.48, 3.299, 13.177], [8.261, 5.273, 10.372], [7.96, 9.428, 8.498], [1.162, 0.422, 11.285], [9.833, 10.317, 13.059], [6.523, 4.466, 6.007], [3.907, 4.44, 5.87], [3.986, 0.092, 6.116], [8.259, 8.716, 9.999], [1.427, 7.761, 6.041], [8.323, 10.082, 7.072], [2.395, 4.149, 13.897], [1.047, 5.252, 11.75], [5.176, 6.732, 6.108], [1.083, 5.178, 8.694], [6.45, 5.825, 8.225], [5.37, 0.556, 8.255], [8.2, 2.818, 20.166], [4.711, 9.543, 18.521], [8.215, 5.29, 22.443], [1.27, 9.524, 18.756], [4.73, 8.105, 20.103], [9.936, 9.18, 20.343], [8.215, 9.071, 23.822], [1.22, 7.824, 22.24], [4.715, 5.296, 22.452], [6.466, 6.407, 22.726], [4.713, 9.074, 23.827], [2.725, 10.295, 16.902], [6.465, 1.163, 22.734], [1.215, 5.295, 22.452], [9.965, 2.525, 24.214], [6.421, 9.238, 20.359], [2.964, 2.53, 24.222], [4.715, 3.826, 23.846], [6.465, 2.527, 24.212], [1.225, 8.023, 20.173], [8.16, 8.104, 20.136], [6.897, 5.563, 16.816], [2.965, 10.222, 24.258], [2.965, 4.975, 24.265], [2.92, 4.912, 16.644], [2.869, 1.392, 20.548], [9.961, 4.97, 24.264], [1.218, 10.549, 22.442], [4.707, 2.577, 22.259], [6.448, 1.459, 20.532], [2.964, 7.78, 24.205], [1.142, 6.378, 14.509], [8.214, 2.572, 22.257], [4.7, 6.762, 18.591], [8.325, 1.462, 18.696], [8.273, 6.627, 18.809], [10.14, 6.655, 20.577], [10.054, 5.5, 18.836], [6.546, 11.279, 16.859], [4.703, 7.825, 22.241], [9.878, 10.605, 18.869], [1.217, 9.072, 23.826], [6.467, 10.218, 24.254], [2.965, 1.168, 22.739], [8.215, 10.545, 22.435], [3.036, 9.286, 20.332], [1.141, 6.922, 18.367], [4.713, 10.55, 22.442], [6.499, 10.735, 18.862], [1.215, 3.825, 23.846], [4.722, 2.896, 20.143], [9.966, 7.775, 24.194], [1.188, 2.816, 20.097], [9.965, 6.406, 22.726], [2.965, 6.412, 22.73], [6.361, 5.5, 18.902], [6.473, 4.005, 20.401], [6.468, 4.972, 24.264], [8.012, 4.074, 18.494], [4.539, 1.486, 18.675], [6.463, 7.778, 24.192], [1.217, 2.577, 22.259], [8.215, 3.823, 23.842], [6.403, 6.729, 20.578], [9.907, 3.979, 20.232], [9.964, 10.216, 24.252], [2.952, 3.953, 20.309], [1.485, 8.765, 16.814], [9.966, 1.162, 22.735], [10.104, 9.72, 16.796], [8.213, 7.819, 22.238], [3.024, 5.353, 18.758], [7.645, 3.29, 15.899], [8.134, 9.477, 18.601], [4.92, 9.274, 15.417], [1.22, 4.269, 18.558], [10.03, 1.415, 20.58], [3.064, 10.699, 18.903], [0.915, 3.026, 16.138], [7.137, 5.72, 14.147], [4.738, 4.25, 18.592], [3.02, 5.886, 15.081], [7.593, 9.988, 14.841], [5.418, 4.813, 12.511], [7.242, 1.481, 15.303], [5.313, 2.319, 12.2], [0.946, 7.815, 12.384], [9.56, 9.566, 10.513], [4.718, 6.368, 14.688], [9.466, 9.934, 14.909], [9.346, 7.85, 14.221], [0.948, 9.03, 14.787], [1.253, 1.502, 18.522], [9.373, 1.281, 15.298]]}, "run_times": ["melt and quench of 2 cells with the learned potential PET-MAD, 64 runs (166 atoms): 1,967 to 9,373 s each on 4 vCPUs (AMD EPYC, Intel Xeon).", "r²SCAN relaxation, 128 runs (166 atoms): 128 to 1,095 s each on 16 vCPUs (AMD EPYC, Intel Xeon).", "HSE06 single point, 4 runs (166 atoms): 546 to 1,048 s each on 16 vCPUs (AMD EPYC, Intel Xeon)."]}